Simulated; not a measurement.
{"formula": "Sr2ZnSbAs", "space_group": "Cmc2_1", "property": "electric field gradients and quadrupole couplings", "method": {"name": "r²SCAN+rVV10", "program": "dft", "known_error": "In our tests on 74 crystals, 83 quadrupole couplings of various elements lay typically 10% from the measured ones, and within 25% four times in five, though small ones can be far off."}, "notes": ["The gradients are for atoms at rest. Vzz is the tensor's principal value of largest size. A coupling is the size of eQVzz/h, for the isotope's tabulated quadrupole moment Q (Stone, IAEA, INDC(NDS)-0833, 2021). A site's number counts its element's sites in the structure's order.", "Spin–orbit coupling is left out, which can move the gradients at and beside Sb. In our tests it moved some heavy elements' by next to nothing, and Bi's in Bi₂Se₃ by over half."], "caution": "The crystal's structure or ground state is in some doubt; see the notes after the results.", "structure": {"cell": {"a": 4.412, "b": 18.491, "c": 7.268}, "sites": [["Sr", "4a", 0, 0.0122, 0], ["Sr", "4a", 0, 0.1946, 0.2496], ["Zn", "4a", 0, 0.3747, 0.0809], ["Sb", "4a", 0, 0.1657, 0.7494], ["As", "4a", 0, 0.428, 0.7753]], "relaxed_in": "r²SCAN+rVV10", "starting_structure": "a calculated one, made by putting other elements into a structure from the Materials Project or the Crystallography Open Database and relaxing it with the learned potential PET-OMat"}, "values": {"sites": {"Sr1": {"Vzz_1e21_V_per_m2": 5.5, "asymmetry": 0.06, "isotope": "87Sr", "quadrupole_coupling_size_MHz": 40.6, "highest_NQR_line_MHz": 6.76}, "Sr2": {"Vzz_1e21_V_per_m2": 5.34, "asymmetry": 0.11, "isotope": "87Sr", "quadrupole_coupling_size_MHz": 39.4, "highest_NQR_line_MHz": 6.55}, "Zn": {"Vzz_1e21_V_per_m2": 11.5, "asymmetry": 0.19, "isotope": "67Zn", "quadrupole_coupling_size_MHz": 34.1, "highest_NQR_line_MHz": 10.1}, "Sb": {"Vzz_1e21_V_per_m2": -9.91, "asymmetry": 0.71, "isotope": "121Sb", "quadrupole_coupling_size_MHz": 130, "highest_NQR_line_MHz": 36.1}, "As": {"Vzz_1e21_V_per_m2": 10.7, "asymmetry": 0.67, "Vzz_axis": "towards a neighbouring Zn", "isotope": "75As", "quadrupole_coupling_size_MHz": 80.6, "highest_NQR_line_MHz": 43.2}}}, "ground_state": {"method": "r²SCAN+rVV10", "program": "dft", "energy_above_hull_meV_per_atom": 2, "magnetic_order": "none"}, "notes_on_the_results": {"notes": ["By Löwdin's projections, As's p orbital along the axis of Vzz holds 1.33 electrons, and the two across it 1.43 each on average. These counts move charge from anions to cations, so they compare only between sites with like neighbours, and to about 0.03 electron. In our tests an imbalance of under 0.2 electron followed the gradient poorly.", "The remaining notes are on the crystal's structure and ground state.", "In r²SCAN+rVV10, a gap as narrow as this crystal's is often half the real one, or less."]}, "run_times": {"this_property": ["r²SCAN+rVV10 single point with electric field gradients (10 atoms, 120 k-points): 33 s on 4 vCPUs (AMD EPYC).", "r²SCAN+rVV10 single point (10 atoms, 120 k-points): 41 s on 4 vCPUs (AMD EPYC).", "Together these used 4.9 vCPU-minutes."]}}